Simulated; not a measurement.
{"material": "amorphous Ta₆₉Lu₃₁ oxide", "family": "amorphous high-κ oxides", "design": {"base": "Ta", "second": "Lu", "second_percent": 31, "third": null, "third_percent": 0, "fourth": null, "fourth_percent": 0, "nitrogen": 0}, "nominal_atomic_percent": {"Lu": 9.72, "O": 68.65, "Ta": 21.63}, "method": "The learned potential PET-MAD-S 1.6 cooled 6 melts of about 102 atoms (starting temperature 4300 to 4500 K) at 94 to 99 K/ps, with its pressure corrected to DFT's, to 45% of their starting temperature, and then to 300 K in a few ps. r²SCAN+rVV10 then relaxed each glass's atoms and volume at 0 K. Springs kept the hot anions from pairing. So fast a quench leaves more disorder than a real glass has, and the composition may really crystallise or unmix. VASP then calculated the cells in r²SCAN+rVV10 at one k-point, without spin. A cell counts as relaxed if no force is over 0.15 eV/Å. A learned potential proposes how the ions follow a strain or a field, and directions in which it slides are pinned. That can leave one cell's modulus a fifth too high. The moduli are Voigt's averages, an upper bound. Neighbours are counted within 1.32 times the cation's usual distance to its three nearest anions, and their means are over the cations. The mean bond length averages each kind of bond's median. The formation energy is from the elements' crystals and molecules, whose runs had their own cutoff and k-meshes, with no correction. The electrons' responses are plain r²SCAN's. The spectrum is of independent electrons on a finer mesh, with the empty bands raised by HSE06's shift. Tauc's line is fitted where α is 30,000 to 200,000 per cm, and no gap is given where it ends well below the cells' lowest transitions. The index is at 633 nm, from ε∞ in a finite field, with that spectrum's dispersion.", "check_against_measurements": {"summary": "Against measurements on dense films and bulk glasses of oxides and oxynitrides, this method's mean error, and its root-mean-square error in a change, were: density 1% low and 5% (45 cases); Young's modulus 18% low and 21% (29 cases); index 1% high and 3% (34 cases); dielectric constant κ 3% low and 37% (76 cases); Tauc gap 13% low and 23% (31 cases, and 1 with no value). Over amorphous materials of all sorts, they were 1% high and 2% for 50 bond lengths, and 1% high and 13% for 53 coordination numbers. No formation energy or thermal conductivity was compared.", "properties": {"density": {"bar": "met", "least_change_taken_as_resolved": "12%"}, "Young's modulus": {"bar": "missed, with an error in a change of 21% (23% among films), against a bar of 11% and 64% for predicting no change", "least_change_taken_as_resolved": "26%"}, "refractive index": {"bar": "missed, with an error in a change of 4.1% among films, against a bar of 3.5% and 19% for predicting no change", "least_change_taken_as_resolved": "7%"}, "dielectric constant κ": {"bar": "missed, with an error in a change of 37% (45% among films), against a bar of 15% and 90% for predicting no change", "least_change_taken_as_resolved": "57%"}, "Tauc gap": {"bar": "missed, with an error in a change of 23%, against a bar of 9% and 39% for predicting no change", "least_change_taken_as_resolved": "26%"}, "mean bond length": {"bar": "missed, with an error in a change of 2.7% among films, against a bar of 2% and 22% for predicting no change", "least_change_taken_as_resolved": "4%"}, "mean coordination number": {"bar": "missed, with an error in a change of 13% (15% among films), against a bar of 10% and 69% for predicting no change", "least_change_taken_as_resolved": "17%"}}}, "density_g_per_cm3": {"mean": 7.877, "standard_error": 0.081, "cells": 6}, "youngs_modulus_gpa": {"mean": 88.644, "standard_error": 3.763, "cells": 6}, "refractive_index": {"mean": 2.027, "standard_error": 0.018, "cells": 4}, "static_dielectric_constant": {"mean": 15.618, "standard_error": 1.191, "cells": 4}, "tauc_gap_ev": {"mean": 4.78, "standard_error": 0.031, "cells": 4}, "mean_coordination": {"mean": 5.854, "standard_error": 0.037, "cells": 6}, "mean_bond_length_angstrom": {"mean": 2.059, "standard_error": 0.003, "cells": 6}, "formation_energy_ev_per_atom": {"mean": -3.231, "standard_error": 0.005, "cells": 6}, "reuss_lower_bound_on_youngs_modulus_gpa": 68.157, "neighbours": {"Lu": {"O": {"number": 6.45, "median_distance_angstrom": 2.244}}, "O": {"Lu": {"number": 0.921, "median_distance_angstrom": 2.244}, "Ta": {"number": 1.755, "median_distance_angstrom": 1.963}}, "Ta": {"O": {"number": 5.583, "median_distance_angstrom": 1.963}}}, "spectrum": {"note": "Near and below the gap it includes the defect states that so fast a quench leaves.", "photon_energy_ev": [3.8, 4.3, 4.8, 5.3, 5.8, 6.3, 6.8, 7.3, 7.8], "epsilon_2": [0.0, 0.002, 0.042, 0.476, 1.746, 3.395, 4.4, 4.796, 4.661]}, "notes_on_the_results": {"remarks": ["HSE06's highest filled and lowest empty levels at Γ, which may be a defect's, lie 4.49, 4.52, 4.10, 4.75 eV apart in the cells. It puts the six levels on each side of the gap 1.09 eV further apart, on average, than r²SCAN does.", "Tauc's line is fitted to the cells' mean r²SCAN spectrum of independent electrons, raised by that much, where α is 30,000 to 200,000 cm⁻¹. α first reaches 10,000 cm⁻¹ at 4.95 eV and 100,000 cm⁻¹ at 5.55 eV.", "The cells' own indices are 2.066, 2.028, 1.977, 2.035, and those cells' mean density is 7.917 g/cm³."]}, "run_times": ["melt and quench on the learned potential PET-MAD-S 1.6 (with VASP's single points, to correct its pressure), 6 runs (102 atoms): 5,864 to 8,904 s each on 4 vCPUs (AMD EPYC, Intel Xeon).", "r²SCAN+rVV10 relaxation in VASP, 6 runs (102 atoms): 3,746 to 5,609 s each on 16 vCPUs (AMD EPYC).", "r²SCAN response to a field in VASP, 4 runs (102 atoms): 2,266 to 7,166 s each on 16 vCPUs (AMD EPYC, Intel Xeon).", "r²SCAN+rVV10 force constants in VASP, 4 runs (102 atoms): 1,150 to 1,362 s each on 16 vCPUs (AMD EPYC).", "r²SCAN+rVV10 elastic constants in VASP, 6 runs (102 atoms): 1,557 to 2,297 s each on 16 vCPUs (AMD EPYC, Intel Xeon).", "HSE06 levels in VASP, 4 runs (102 atoms): 448 to 818 s each on 16 vCPUs (AMD EPYC).", "r²SCAN optical spectrum in VASP, 4 runs (102 atoms): 943 to 2,125 s each on 16 vCPUs (AMD EPYC)."]}